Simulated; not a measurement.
{"material": "amorphous In₃₇Mg₂₇Sn₁₉W₁₇ oxide", "nominal_atomic_percent": {"In": 13.63, "Mg": 9.94, "O": 63.17, "Sn": 7.0, "W": 6.26}, "how_its_cells_were_made": "The learned potential PET-MAD-S 1.6 cooled 6 melts of about 100 atoms (starting temperature 3000 to 3400 K) at 65 to 75 K/ps, with its pressure corrected to DFT's, to 45% of their starting temperature, and then to 300 K in a few ps. VASP, in r²SCAN+rVV10 without spin, then relaxed each glass's atoms and volume at 0 K. Springs kept the hot anions from pairing. So fast a quench leaves more disorder than a real glass has, and the composition may really crystallise or unmix.", "cell": "Number 6 of 6. One cell's values scatter about the glass's.", "atoms_in_the_cell": {"In": 14, "Mg": 10, "O": 63, "Sn": 7, "W": 6}, "structure": {"method": "A learned potential's quench, last relaxed in r²SCAN+rVV10 by our DFT code.", "cubic_cell_side_angstrom": 10.816, "positions_angstrom": {"In": [[9.24, 8.77, 0.27], [2.41, 1.18, 9.11], [1.11, 7.01, 2.05], [5.83, 3.96, 1.68], [2.99, 1.97, 1.27], [5.61, 0.56, 8.38], [0.3, 9.04, 8.54], [4.38, 1.41, 4.33], [4.26, 4.45, 9.61], [3.18, 9.43, 6.68], [7.5, 2.79, 9.69], [5.46, 10.74, 0.86], [2.76, 3.12, 6.64], [6.08, 3.63, 6.86]], "Mg": [[8.45, 10.5, 2.82], [7.82, 1.07, 6.25], [0.61, 10.0, 3.08], [6.22, 9.6, 5.0], [7.13, 6.05, 9.57], [1.15, 6.64, 5.98], [7.27, 6.28, 6.3], [2.01, 9.8, 0.67], [3.84, 6.31, 6.8], [0.73, 4.19, 0.64]], "O": [[2.97, 6.35, 3.03], [2.92, 5.58, 8.53], [7.66, 8.19, 5.43], [7.11, 0.45, 4.21], [5.73, 9.49, 9.66], [4.67, 2.17, 6.18], [2.74, 8.43, 10.12], [10.61, 3.81, 4.34], [1.4, 2.4, 10.59], [6.61, 10.19, 6.9], [10.31, 2.71, 1.4], [6.72, 2.02, 2.06], [2.64, 5.02, 5.7], [3.41, 0.32, 0.02], [3.71, 10.77, 8.07], [0.13, 5.01, 6.76], [5.5, 5.5, 6.26], [9.49, 0.11, 1.03], [4.15, 3.62, 0.63], [2.27, 8.97, 2.62], [9.33, 1.46, 3.41], [8.88, 5.79, 5.01], [9.68, 9.39, 3.88], [7.63, 4.37, 0.3], [1.2, 10.01, 7.0], [0.02, 7.45, 9.93], [5.61, 8.18, 3.67], [5.17, 6.54, 10.12], [9.6, 2.37, 6.27], [9.96, 7.94, 6.35], [1.27, 1.93, 7.45], [0.29, 7.07, 4.15], [2.44, 2.56, 4.52], [10.44, 5.59, 1.55], [4.3, 0.79, 2.42], [8.19, 4.5, 7.04], [7.28, 9.62, 1.55], [1.85, 3.63, 2.29], [8.45, 7.32, 2.93], [6.44, 5.84, 2.19], [7.49, 7.2, 8.03], [4.77, 3.58, 3.47], [0.18, 8.79, 1.41], [9.46, 1.96, 9.75], [4.33, 7.97, 7.92], [3.67, 2.8, 8.52], [0.75, 10.74, 10.03], [7.9, 7.14, 0.36], [1.16, 0.79, 1.92], [6.22, 4.35, 8.92], [4.18, 10.04, 4.91], [4.8, 8.56, 1.01], [7.23, 2.85, 5.16], [9.23, 10.59, 6.67], [2.92, 7.69, 5.54], [0.31, 4.76, 9.45], [0.71, 0.6, 4.51], [1.39, 7.34, 7.83], [9.13, 9.42, 9.1], [6.16, 1.31, 10.28], [8.23, 3.97, 2.98], [7.04, 1.97, 7.79], [1.99, 5.95, 0.3]], "Sn": [[8.5, 5.58, 1.73], [0.09, 0.77, 6.37], [3.66, 8.24, 3.75], [8.16, 8.94, 7.38], [6.47, 7.81, 1.88], [0.59, 2.27, 3.33], [3.03, 4.47, 3.78]], "W": [[9.64, 4.24, 5.92], [1.3, 6.19, 9.42], [9.41, 7.71, 4.58], [7.74, 2.32, 3.51], [4.49, 8.17, 9.73], [10.54, 1.33, 0.19]]}}, "density": {"method": "The volume that VASP's r²SCAN+rVV10 gave after the learned potential's quench.", "known_error": "It was 4% from the measured density (root mean square) in 45 oxide glasses and dense films.", "g_per_cm3": 6.29}, "thermal_conductivity": {"method": "Calculated by the harmonic theory of Allen and Feldman, in r²SCAN+rVV10 without spin, by our plane-wave PAW DFT code. That relaxed the cell's atoms again at its volume, to 0.003 eV/Å, and found its force constants by perturbation theory, at 500 eV and Γ. They were interpolated to 4×4×4 wavevectors, with the long-ranged forces of the Born charges. A mode's diffusivity sums its couplings to the others by the heat flux, and we gave that sum's delta function a Gaussian's standard deviation of 1.1 meV, which is four spacings of the lower half of the modes. The modes have Bose–Einstein statistics, and the structure is frozen at every temperature. Anharmonicity, the long free paths of sound waves, any electrons' heat and a film's interfaces are left out.", "known_error": "It usually reads low, and it failed its check on films. For about 55 bulk oxide glasses at room temperature, it gave a median 0.8 of the measured value, and 0.65 to 1.1 for eight in ten. About a quarter of those were measured as diffusivities, which we multiplied by our own heat capacities. For 19 oxide and nitride films the median was 0.8 too, but that range was 0.5 to 1.6, and it predicted the changes between one laboratory's films no better than assuming none. In–Zn and In–Ga–Zn oxides read 0.45 to 0.75, and no oxide of Hf or Zr could be checked. Other temperatures are nearly unchecked, and the cold values can be much lower still, as Si₃N₄'s was at 100 K.", "at_300_k_w_per_m_k": 0.76, "along_x_y_and_z_at_300_k_w_per_m_k": [0.71, 0.805, 0.764], "by_temperature_w_per_m_k": {"100 K": 0.394, "150 K": 0.539, "200 K": 0.64, "250 K": 0.711, "300 K": 0.76, "400 K": 0.82, "500 K": 0.853, "600 K": 0.873}}, "dielectric_response": {"method": "Perturbation theory in r²SCAN+rVV10 by our DFT code, on a shifted 2×2×2 mesh, with the ions' part from the harmonic modes at Γ. One soft mode can dominate that part in a cell.", "known_error": "These weren't themselves checked against measurements. In 356 oxide cells both constants were a median 2% above those of a method in VASP, whose static constant erred by about 25% against measured oxides. That one was 1.6 to 1.8 times too high for five of nine films with much La or Zr, and only 0.4 to 0.6 of the four highest measured constants, those of Nb₂O₅, SrTa₂O₆, LaLuO₃ and a bismuth borate.", "electronic_dielectric_constant": 4.06, "static_dielectric_constant": 18.0, "mean_born_charges_e": {"In": 3.35, "Mg": 2.18, "O": -2.08, "Sn": 4.09, "W": 5.68}}, "run_times": ["r²SCAN+rVV10 relaxation, perturbation theory with a field and Allen–Feldman sums in our DFT code (100 atoms): 693 s on 16 vCPUs (AMD EPYC)."]}